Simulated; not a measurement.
{"formula": "ZrAs8O18", "space_group": "C2/c", "property": "refractive index and optical absorption", "method": {"name": "r²SCAN by independent particles, moved to HSE06's gap, without excitons, local fields, phonons or spin–orbit coupling", "program": "dft", "known_error": "In our tests on 54 crystals with direct gaps over 1.2 eV, it missed the refractive index measured below the gap by 3% on average, while Abbe numbers were about a quarter too high, and absorption near the edge was often only half the measured."}, "notes": ["The remaining notes are on the crystal's structure and ground state.", "The gap in r²SCAN is typically 20 to 30% too narrow, by our tests."], "structure": {"cell": {"a": 17.945, "b": 4.902, "c": 17.152, "beta": 98.39}, "sites": [["Zr", "4e", 0, 0.208, 0.25], ["As", "8f", 0.0029, 0.284, 0.6002], ["As", "8f", 0.1249, 0.302, 0.4823], ["As", "8f", 0.143, 0.293, 0.7743], ["As", "8f", 0.1948, 0.3333, 0.1363], ["O", "8f", 0.0355, 0.026, 0.8565], ["O", "8f", 0.046, 0.4605, 0.1535], ["O", "8f", 0.067, 0.1385, 0.547], ["O", "8f", 0.0687, 0.3882, 0.9721], ["O", "8f", 0.0901, 0.4649, 0.3074], ["O", "8f", 0.0991, 0.0278, 0.7277], ["O", "8f", 0.1953, 0.434, 0.5562], ["O", "8f", 0.2027, 0.1949, 0.8573], ["O", "8f", 0.2062, 0.4132, 0.7156]], "relaxed_in": "r²SCAN", "starting_structure": "a guess, made by putting other elements into another crystal's structure, and relaxing or resizing it with learned potentials"}, "values": {"refractive_index_at_long_wavelengths": 1.87, "electronic_permittivity": 3.49, "refractive_index_at_589_nm": 1.9, "refractive_index_at_589_nm_by_polarisation": {"along b": 1.88, "at 30° from c": 1.9, "at 38° from a": 1.93}, "birefringence_at_long_wavelengths": 0.052, "birefringence_at_589_nm": 0.057, "abbe_number": 37, "onset_of_direct_absorption_at_1_per_μm_eV": 5.19, "onset_above_band_gap_eV": 0.27, "onset_of_direct_absorption_at_10_per_μm_eV": 5.64, "direct_absorption_at_589_nm_per_μm": 0, "efficiency_of_an_ideal_solar_cell_0.5_μm_thick_by_direct_absorption_percent": 0.0}, "ground_state": {"method": "r²SCAN", "program": "dft", "energy_above_hull_meV_per_atom": 0, "magnetic_order": "none"}, "notes_on_the_results": {"notes": ["Every transition is moved up by 1.02 eV, which makes the least direct gap 5.02 eV, as in HSE06. The band gap in HSE06 is 4.92 eV, and without phonons nothing is absorbed between the two.", "The transition across r²SCAN's least direct gap, at Γ, is forbidden or nearly so: its Kane energy 2|p|²/m is under 0.01 eV. The first transition at that point whose mean Kane energy is 1 eV or more lies 1.17 eV higher.", "The polarisations' onsets lie close together: their spread, from where one reaches 1 per μm to where all do, is 0.06 eV.", "Up to 12 eV, the mean ε₂, smoothed by 0.1 eV, has peaks of 4.1 at 6.9 eV and 3.8 at 8.4 eV.", "The onsets share the error of HSE06's gap. In our tests on crystals other than halides to which it gave 4 to 6 eV, HSE06 missed 14 measured band gaps by 0.4 eV on average, nearly always too narrow, and 28 edges of absorption by as much, either way."]}, "run_times": {"this_property": ["HSE06 single point with band energies (54 atoms, 15 k-points, bands at 8 k-points): 64 s on 32 vCPUs (AMD EPYC).", "r²SCAN single point with independent-particle optics (54 atoms, 24 k-points, 410 bands, k·p interpolation between the k-points): 62 s on 16 vCPUs (AMD EPYC).", "r²SCAN single point with independent-particle optics (54 atoms, 24 k-points, 1 k-point for the optics, 102 empty bands): 34 s on 16 vCPUs (AMD EPYC).", "Together these used 60 vCPU-minutes."]}}